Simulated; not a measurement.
{"formula": "MgCoO3", "space_group": "P-1", "property": "band gap", "method": {"name": "HSE06, without phonons or spin–orbit coupling", "program": "dft", "known_error": "In our tests on 44 magnetic insulators of 3d metals, HSE06 missed the measured gap, mostly an edge of absorption, by 0.7 eV on average, and was usually too wide."}, "notes": ["HSE06's band edges were sought on its k-mesh, at points where the ground state's bands lie at or near their edges, and where its own levels pointed to a narrower gap. So a place that symmetry doesn't fix is usually taken from those bands, and is only rough.", "Excitations within a partly filled d shell can absorb light far below this gap.", "Coordinates of k are in the reciprocal axes of the conventional cell.", "The remaining notes are on the crystal's structure and ground state.", "r²SCAN+U can choose the wrong magnetic order, or give one to a crystal that really has none.", "With a U, an order of the d orbitals can distort a crystal far more than it really does."], "caution": "The crystal's structure or ground state is in some doubt; see the notes after the results.", "structure": {"cell": {"a": 4.863, "b": 4.878, "c": 5.303, "alpha": 116.74, "beta": 90.5, "gamma": 119.2}, "sites": [["Mg", "2i", 0.1429, 0.2796, 0.4202], ["Co", "2i", 0.3346, 0.6831, 0.0197], ["O", "2i", 0.0643, 0.7782, 0.2311], ["O", "2i", 0.2821, 0.824, 0.7667], ["O", "2i", 0.4546, 0.513, 0.2303]], "relaxed_in": "r²SCAN+U (U = 2.3 eV on Co)", "starting_structure": "a calculated one from the Materials Project"}, "values": {"band_gap_eV": 2.81, "gap_type": "indirect, but nearly direct", "valence_top_at": "near k = (0.48, −0.54, 0.17)", "conduction_bottom_at": "near k = (0.4, −0.6, 0.25)", "least_direct_gap_eV": 2.82, "least_direct_gap_at": "near k = (0.48, −0.54, 0.17)", "sizes_of_the_largest_moments_within_atomic_spheres_μB": {"Co": 0.94}}, "ground_state": {"method": "r²SCAN+U", "program": "dft", "energy_above_hull_meV_per_atom": 97, "band_gap_eV": 1.58, "magnetic_order": "antiferromagnetic"}, "notes_on_the_results": {"notes": ["At their nearest, the two edges' k-points lie 0.18 Å⁻¹ apart.", "The remaining notes are on the crystal's structure and ground state.", "The crystal's relaxation began in space group R-3 with 10 atoms in the primitive cell, and didn't keep that symmetry.", "Learned potentials relaxed some other structures of this formula and put them higher, and DFT didn't calculate them, so one may still be lower."]}, "run_times": {"this_property": ["HSE06 single point with band energies (10 atoms, 100 k-points, bands at 11 k-points, spin-polarised): 68 s on 16 vCPUs (AMD EPYC)."]}}